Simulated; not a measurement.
{"formula": "CaY4S6", "space_group": "Cmcm", "property": "optical response and colour of a metal", "method": {"name": "r²SCAN", "program": "dft", "known_error": "In our tests on 21 metals, its reflectance near 633 nm missed the measured one by 4 percentage points in the median, but by 19 to 28 in copper, TiN and AuAl₂, and in an earlier test by 38 in VN."}, "notes": ["The spectrum is that of independent particles, without local fields or spin–orbit coupling. The free electrons' damping isn't calculated, but taken as 0.1 eV. The transitions between bands are smeared by 0.1 eV, and their lifetimes, which would smooth peaks and dips, are left out.", "A reflectance is a flat surface's at normal incidence, and the colour is that of its mirror reflection in daylight. They and ε are means over polarisations. The film is free-standing and has that mean ε, and the sunlight is AM1.5G. The sphere is far smaller than the wavelength, and a value for a range is a mean over photon energy. The dip is the lowest clear local minimum from 390 to 750 nm, and its place is only rough.", "The lowest plasmon is taken as the first energy at which ε₁ rises through zero with an ε₂ under 2, or under 5 if that zero is sharp. The strongest peak of energy loss can lie far higher."], "values": {"unscreened_plasma_energy_of_free_electrons_eV": 2.88, "least_unscreened_plasma_energy_over_polarisations_eV": 0.62, "polarisation_of_plasmon_and_onset": "along a", "lowest_plasmon_eV": 1.75, "interband_onset_eV": null, "width_of_clear_window_above_plasmon_eV": 1.37, "reflectance_percent": {"450 nm": 13, "550 nm": 12, "633 nm": 20, "650 nm": 21}, "permittivity_at_633_nm": {"ε1": -0.62, "ε2": 4.2}, "dip_in_reflectance": {"wavelength_nm": 520, "reflectance_percent": 7}, "interband_ε2": {"0.5 eV": 5.5, "0.75 eV": 4.0, "1 eV": 5.3, "1.25 eV": 5.4, "1.5 eV": 3.6, "2 eV": 3.4, "3 eV": 0.72, "5 eV": 7.0}, "plasmonic_quality_−ε1/ε2_at_633_nm": 0.14, "colour_CIELAB": {"L*": 44, "a*": 20, "b*": 2, "C*": 20}, "sunlight_absorbed_by_an_opaque_piece_percent": 61, "daylight_through_a_10_nm_film_percent": 87, "width_of_hyperbolic_range_eV": 1.27, "absorption_of_a_small_sphere_in_water_um2_per_um3": {"400 to 700 nm": 7.7, "700 to 1350 nm": 24}, "mean_interband_ε2_from_800_to_2500_nm": 4.7}, "structure": {"cell": {"a": 3.888, "b": 12.903, "c": 19.998}, "sites": [["Ca", "4c", 0, 0.1565, 0.25], ["Y", "8f", 0, 0.0939, 0.6313], ["Y", "8f", 0, 0.363, 0.5414], ["S", "4a", 0, 0, 0], ["S", "4c", 0, 0.8112, 0.25], ["S", "8f", 0, 0.2717, 0.0855], ["S", "8f", 0, 0.4546, 0.6639]], "relaxed_in": "r²SCAN", "starting_structure": "a calculated one from the Alexandria database"}, "ground_state": {"method": "r²SCAN", "program": "dft", "energy_above_hull_meV_per_atom": 32, "magnetic_order": "none"}, "notes_on_the_results": {"notes": ["The free electrons' plasma energy is 2.88 eV (3.7 along a, 3.3 along b and 0.6 along c). The plasmon is given for light polarised along a, where the crystal conducts best. With the transitions between bands, the lowest plasmon lies at 1.75 eV, where that polarisation's ε₁ rises through zero and ε₂, with the free electrons' part, is 0.78. By axis, the lowest plasmons are: 1.75 eV along a, 1.82 eV along b and 2.27 eV (a zero at 0.12 eV is too damped) along c.", "Up to 8 eV, the mean ε₂ of the transitions between bands has local peaks of 6.9 at 1.1 eV and 5.9 at 1.8 eV. For light polarised along a, the ε₂ of the transitions between bands is already over 1 at 0.3 eV, the lowest energy that is looked at, so no onset is given. But it falls under 1 higher up. Counting only energies below 5 eV, it stays there longest from 0.79 eV, and that stretch ends at 3.12 eV. It stays under 1 from the plasmon up to 3.12 eV, which is a clear window of 1.37 eV.", "At 633 nm, by axis, ε is 1.2 + 0.60i along a, 0.69 + 0.86i along b and −3.8 + 11i along c. Depending on the polarisation, it reflects 2% along a, 5% along b and 52% along c, a contrast of 50 points.", "Between 0.5 and 5 eV, a small sphere of it in water absorbs with its most prominent peak at 1.53 eV, where its cross-section for each volume is 70 μm² per μm³ and ε is −3.6 + 1.0i for the polarisation that absorbs most. The sphere's plasmon needs ε₁ near −3.5 and a small ε₂.", "From 0.3 eV, the lowest energy that is looked at, to 1.57 eV the crystal is hyperbolic: ε₁ is negative for one polarisation and positive for another, and in both larger in size than ε₂. The loss matters least at 0.68 eV, where ε is −35 + 5.9i along a, −20 + 13i along b and 12 + 2.6i along c. Its upper end is set by the positive ε₁, and just beyond it ε is 12 + 12i along c."]}, "run_times": {"this_property": ["r²SCAN single point with independent-particle optics (22 atoms, 160 k-points, 282 bands, k·p interpolation between the k-points): 2.4 min on 16 vCPUs (AMD EPYC)."]}}